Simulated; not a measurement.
{"series": "The Σ77 (645)[11-2] symmetric tilt boundary in fcc crystals", "what_changes": "the crystal", "about": "These values are gathered from the members' own records, and the series may have further members that aren't given here. A pair of members is compared in the methods that have both. The methods disagree on it if two put it in opposite orders, each by more than any stated margin, and it's otherwise too close to tell if one is within that margin. Signs are counted likewise. A percentage is null where the mean size is within the margin. Agreement between methods doesn't show that they're right.", "quantities": [{"quantity": "the boundary's energy, in J/m²", "methods_and_checks": ["DFT at 0 K in the DFT code, on the lowest form that a search with potentials found, but for any that was set aside. r²SCAN relaxed it, and PBEsol and RPBE are single points, scaled to their own bulk volumes. The parted faces keep the boundary's repeat, with no larger reconstruction, and may keep part of the boundary. This sort missed its lab check, of clean boundaries in metals. The median of three of our higher-energy boundaries stood for a polycrystal. The energies were measured hot, and ours are at 0 K. Works of separation are unchecked."], "members": [{"member": "Al", "r²SCAN": 0.581, "PBEsol": 0.495, "RPBE": 0.438}, {"member": "Cu", "r²SCAN": 0.801, "PBEsol": 0.841, "RPBE": 0.652}, {"member": "Ir", "r²SCAN": 1.589, "PBEsol": 1.7, "RPBE": 1.439}, {"member": "Rh", "r²SCAN": 1.274, "PBEsol": 1.399, "RPBE": 1.142}], "agreement": {"margin": 0.02, "all methods": {"on_each_member's_sign": {"agree": 4, "disagree": 0}, "on_each_pair's_order": {"agree": 6, "disagree": 0}}, "PBEsol against r²SCAN": {"on_each_member's_sign": {"agree": 4, "disagree": 0}, "on_each_pair's_order": {"agree": 6, "disagree": 0}, "mean_difference": 0.0475, "mean_absolute_difference_as_percent_of_the_mean_size": 8.5, "mean_absolute_difference_in_changes_between_members_as_percent_of_their_mean_size": 20.1}, "RPBE against r²SCAN": {"on_each_member's_sign": {"agree": 4, "disagree": 0}, "on_each_pair's_order": {"agree": 6, "disagree": 0}, "mean_difference": -0.144, "mean_absolute_difference_as_percent_of_the_mean_size": 13.5, "mean_absolute_difference_in_changes_between_members_as_percent_of_their_mean_size": 1.7}}}, {"quantity": "the work of separation, in J/m²", "methods_and_checks": ["DFT at 0 K in the DFT code, on the lowest form that a search with potentials found, but for any that was set aside. r²SCAN relaxed it, and PBEsol and RPBE are single points, scaled to their own bulk volumes. The parted faces keep the boundary's repeat, with no larger reconstruction, and may keep part of the boundary. This sort missed its lab check, of clean boundaries in metals. The median of three of our higher-energy boundaries stood for a polycrystal. The energies were measured hot, and ours are at 0 K. Works of separation are unchecked."], "members": [{"member": "Al", "r²SCAN": 1.46, "PBEsol": 1.62, "RPBE": 1.2}, {"member": "Cu", "r²SCAN": 2.65, "PBEsol": 2.78, "RPBE": 1.83}, {"member": "Ir", "r²SCAN": 4.07, "PBEsol": 4.32, "RPBE": 3.26}, {"member": "Rh", "r²SCAN": 3.67, "PBEsol": 3.97, "RPBE": 2.86}], "agreement": {"margin": 0.04, "all methods": {"on_each_member's_sign": {"agree": 4, "disagree": 0}, "on_each_pair's_order": {"agree": 6, "disagree": 0}}, "PBEsol against r²SCAN": {"on_each_member's_sign": {"agree": 4, "disagree": 0}, "on_each_pair's_order": {"agree": 6, "disagree": 0}, "mean_difference": 0.21, "mean_absolute_difference_as_percent_of_the_mean_size": 7.1, "mean_absolute_difference_in_changes_between_members_as_percent_of_their_mean_size": 6.8}, "RPBE against r²SCAN": {"on_each_member's_sign": {"agree": 4, "disagree": 0}, "on_each_pair's_order": {"agree": 6, "disagree": 0}, "mean_difference": -0.675, "mean_absolute_difference_as_percent_of_the_mean_size": 22.8, "mean_absolute_difference_in_changes_between_members_as_percent_of_their_mean_size": 19.0}}}, {"quantity": "the excess volume, in Å³/Å²", "methods_and_checks": ["DFT at 0 K in the DFT code, on the lowest form that a search with potentials found, but for any that was set aside. r²SCAN relaxed it, and PBEsol and RPBE are single points, scaled to their own bulk volumes. The parted faces keep the boundary's repeat, with no larger reconstruction, and may keep part of the boundary. This sort missed its lab check, of clean boundaries in metals. The median of three of our higher-energy boundaries stood for a polycrystal. The energies were measured hot, and ours are at 0 K. Works of separation are unchecked."], "members": [{"member": "Al", "r²SCAN": 0.34}, {"member": "Cu", "r²SCAN": 0.23}, {"member": "Ir", "r²SCAN": 0.28}, {"member": "Rh", "r²SCAN": 0.22}]}]}